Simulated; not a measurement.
{"formula": "B4O5F2", "space_group": "C2/m", "property": "band gap", "method": {"name": "HSE06, without phonons or spin–orbit coupling, but for the values that name the coupling", "program": "dft"}, "notes": ["Coordinates of k are in the reciprocal axes of the conventional cell."], "values": {"band_gap_eV": 7.18, "gap_type": "indirect, but nearly direct", "valence_top_at": "zone-boundary point k = (0, 0, 0.5)", "conduction_bottom_at": "zone-boundary point k = (1, 0, −0.5)", "least_direct_gap_eV": 7.21, "least_direct_gap_at": "zone-boundary point k = (1, 0, −0.5)", "band_gap_with_spin_orbit_eV": 7.18}, "structure": {"cell": {"a": 10.336, "b": 4.72, "c": 6.924, "beta": 133.95}, "sites": [["B", "4i", 0.0323, 0, 0.8412], ["B", "4i", 0.4807, 0, 0.7446], ["O", "2a", 0, 0, 0], ["O", "8j", 0.0526, 0.2495, 0.7635], ["F", "4i", 0.3299, 0, 0.6958]], "relaxed_in": "r²SCAN+rVV10", "starting_structure": "a calculated one from the Alexandria database"}, "ground_state": {"method": "r²SCAN+rVV10", "program": "dft", "energy_above_hull_meV_per_atom": 74, "band_gap_eV": 6.02, "magnetic_order": "none"}, "notes_on_the_results": {"notes": ["Spin–orbit coupling doesn't change the gap in r²SCAN on this structure, and so is taken not to change HSE06's."], "on_the_method": {"known_error": "In our tests on 19 crystals other than halides to which it gave over 6 eV, HSE06 missed the measured gap, mostly an edge of absorption, by 0.65 eV on average, and was usually too narrow."}}, "run_times": {"this_property": ["HSE06 single point with band energies (11 atoms, 45 k-points, bands at 4 k-points): 8 s on 16 vCPUs (AMD EPYC).", "r²SCAN single point, 2 runs (11 atoms): 6 s (75 k-points) and 11 s (320 k-points) on 4 vCPUs (AMD EPYC).", "r²SCAN single point with band energies (11 atoms, 75 k-points, bands at 170 k-points): 5 s on 16 vCPUs (AMD EPYC).", "r²SCAN single point with band energies (11 atoms, 75 k-points, bands at 21 k-points): 6 s on 4 vCPUs (AMD EPYC).", "r²SCAN+SOC single point with band energies (11 atoms, 75 k-points, with a search for the band edges over many further k-points): 7 s on 16 vCPUs (AMD EPYC).", "Together these used 6.9 vCPU-minutes.", "Of these, the runs added for a study of the band edges with spin–orbit coupling (methods run: r²SCAN, r²SCAN+SOC) used 4.7 vCPU-minutes.", "A calculation may also rest on runs that weren't added for it."]}}